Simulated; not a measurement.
{"formula": "Tl2Cu3CrF12", "space_group": "C2/m", "property": "orbital make-up of the electronic states", "method": {"name": "r²SCAN+U (U = 3 eV on Cu and 1 eV on Cr), with Löwdin's projections of the states", "program": "our DFT code", "known_error": "In our tests on eleven compounds of Cr to Ni, VASP's U, which acts on other orbitals than our DFT code's, gave the d states 1 to 9 points more of the valence edge, in one made the lowest empty state another band's, and moved the d states' centre up by up to 0.4 eV and the anion's p down by up to 0.6 in the five where those were compared, while another choice of orbitals often changes a share by 10 to 60% of itself."}, "notes": ["Our DFT code projects the states on free atoms' orbitals, made orthogonal by Löwdin's method, and our own script averages over energy, so counts and shares are approximate.", "A shell's centre is the mean energy of the middle 80% of its filled states, over all its element's atoms, and its marks are the means around their 10% and 90% points. Its count includes its share of the bonds, so a formally empty shell has one too.", "What a shell has below the lowest energy that is counted, as in the 2s bands of N, O and F, is left out, so its count can be short.", "Energies are from the valence-band top, and states are counted down to −12 eV, or −17 for Tl 6s. A shell may have gaps between its marks, so its centre is a mean and needn't be a level. Weight in a distant band can pull a mark far out, and the centre too.", "The U lowers the filled states of the shell that it acts on and raises the empty ones, so these figures depend on its size.", "The shares of the highest filled and the lowest empty state are means over any states that are degenerate with them. Those within 0.3 eV can differ, since a flatter band nearby can outweigh that state.", "The rest of the states lies in shells that aren't named, such as most elements' outer s, or in no orbital, as between the atoms. Most metals' empty p shells aren't projected on, so their neighbours' counts and shares take in part of that weight.", "These states are calculated without spin–orbit coupling, which would split Tl 6p.", "The remaining notes are on the crystal's structure and ground state.", "In our tests on five chlorides and bromides, the gap in r²SCAN with a U was up to 1.5 eV too narrow. We have tested no fluoride, whose gap may be several eV too narrow.", "r²SCAN+U can choose the wrong magnetic order, or give one to a crystal that really has none.", "Where Cu is beyond divalent, the gap and the moments can be false: r²SCAN with a U gave both to LaCuO₃, whose films are paramagnetic metals (Wang et al., arXiv:2504.07369, 2025).", "With a U, an order of the d orbitals can distort a crystal far more than it really does."], "caution": "The crystal's structure or ground state is in some doubt; see the notes after the results.", "values": {"filled_shells": {"Tl 6s": {"electrons_per_atom": 1.9, "centre_eV": -2.33, "lower_mark_eV": -4.5, "upper_mark_eV": -1.1}, "Tl 6p": {"electrons_per_atom": 0.3, "centre_eV": -3.03, "lower_mark_eV": -5.0, "upper_mark_eV": -1.1}, "Cu 3d": {"electrons_per_atom": 9.1, "centre_eV": -2.79, "lower_mark_eV": -5.3, "upper_mark_eV": -0.8}, "Cr 3d": {"electrons_per_atom": 3.7, "centre_eV": -3.37, "lower_mark_eV": -5.4, "upper_mark_eV": -0.1}, "F 2p": {"electrons_per_atom": 5.6, "centre_eV": -3.2, "lower_mark_eV": -5.2, "upper_mark_eV": -1.3}}, "shares_within_0.3_eV_of_the_valence_band_top_percent": {"F 2p": 38, "Cr 3d": 29, "Cu 3d": 28, "Tl 6s": 1, "Tl 6p": 1, "the rest": 3}, "shares_within_0.3_eV_of_the_conduction_band_bottom_percent": {"Cr 3d": 68, "F 2p": 25, "Cu 3d": 1, "Tl 6p": 1, "the rest": 4}, "shares_of_the_highest_filled_state_percent": {"F 2p": 42, "Cr 3d": 38, "Cu 3d": 14, "Tl 6s": 3, "the rest": 3}, "shares_of_the_lowest_empty_state_percent": {"Cr 3d": 71, "F 2p": 23, "Tl 6p": 3, "the rest": 3}, "other_spins_edge_below_the_valence_band_top_eV": 0.12, "other_spins_edge_above_the_conduction_band_bottom_eV": 1.53, "top_and_bottom_have_opposite_spins": false}, "structure": {"cell": {"a": 12.054, "b": 6.99, "c": 7.689, "beta": 122.58}, "sites": [["Tl", "4i", 0.3752, 0, 0.6859], ["Cu", "2a", 0, 0, 0], ["Cu", "4e", 0.25, 0.25, 0], ["Cr", "2c", 0, 0, 0.5], ["F", "4i", 0.0731, 0, 0.3395], ["F", "4i", 0.3257, 0, 0.0687], ["F", "8j", 0.117, 0.1837, 0.6595], ["F", "8j", 0.1264, 0.1989, 0.0756]], "relaxed_in": "r²SCAN+U (U = 3 eV on Cu and 1 eV on Cr)", "starting_structure": "a calculated one from the Alexandria database"}, "ground_state": {"method": "r²SCAN+U", "program": "our DFT code", "energy_above_hull_meV_per_atom": 47, "magnetic_order": "ferrimagnetic"}, "notes_on_the_results": {"notes": ["The remaining notes are on the crystal's structure and ground state.", "The crystal's relaxation began in space group R-3m with 18 atoms in the primitive cell, and didn't keep that symmetry.", "The electrons with a U may settle in several states, and this is the lowest that a search found in this cell."]}, "run_times": {"this_property": ["Our DFT code, r²SCAN+U single point with density of states (18 atoms, 5×5×5 k-mesh, 11×11×11 k-mesh for the density of states, spin-polarised): 90 s on 16 vCPUs (AMD EPYC)."]}}